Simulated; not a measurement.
{"formula": "Na10Se4S", "space_group": "I4/m", "property": "refractive index and optical absorption", "method": {"name": "r²SCAN+rVV10 by independent particles, moved to HSE06's gap, without excitons, local fields, phonons or spin–orbit coupling", "program": "dft", "known_error": "In our tests on 54 crystals with direct gaps over 1.2 eV, it missed the refractive index measured below the gap by 3% on average, while Abbe numbers were about a quarter too high, and absorption near the edge was often only half the measured."}, "notes": ["The onsets share the error of HSE06's gap. In our tests on 150 semiconductors to which it gave 1 to 4 eV, HSE06 missed the measured gap by 0.3 eV on average, and was up to about 1 eV too narrow in ionic ones.", "The remaining notes are on the crystal's structure and ground state.", "The gap in r²SCAN+rVV10 is typically 20 to 30% too narrow, by our tests."], "caution": "Some of these results are doubtful; see the notes after them.", "structure": {"cell": {"a": 10.587, "c": 6.697}, "sites": [["Na", "4d", 0, 0.5, 0.25], ["Na", "16i", 0.0985, 0.1963, 0.2453], ["Se", "8h", 0.2012, 0.3997, 0], ["S", "2a", 0, 0, 0]], "relaxed_in": "r²SCAN+rVV10", "starting_structure": "a calculated one from the Alexandria database"}, "values": {"refractive_index_at_long_wavelengths": 1.9, "electronic_permittivity": 3.6, "refractive_index_at_589_nm": 1.99, "birefringence_at_long_wavelengths": 0.0, "birefringence_at_589_nm": 0.0, "abbe_number": 12, "onset_of_direct_absorption_at_1_per_μm_eV": 3.14, "onset_above_band_gap_eV": 0.01, "onset_of_direct_absorption_at_10_per_μm_eV": 3.93, "direct_absorption_at_589_nm_per_μm": 0, "efficiency_of_an_ideal_solar_cell_0.5_μm_thick_by_direct_absorption_percent": 3.1}, "ground_state": {"method": "r²SCAN+rVV10", "program": "dft", "energy_above_hull_meV_per_atom": 2, "magnetic_order": "none"}, "notes_on_the_results": {"notes": ["Every transition is moved up by 0.43 eV, which makes the least direct gap 3.13 eV, as in HSE06. That is also its band gap.", "The transition across r²SCAN+rVV10's least direct gap, at Γ, is allowed: its Kane energy 2|p|²/m is 7.53 eV, as a mean over polarisations (7.5 across c and 7.6 along c). That is summed over the 3 transitions within about 0.03 eV of the lowest.", "The polarisations' onsets lie close together: their spread, from where one reaches 1 per μm to where all do, is 0.01 eV.", "Up to 10 eV, the mean ε₂, smoothed by 0.1 eV, has peaks of 5.6 at 5.6 eV, 5.6 at 7.5 eV and 6.3 at 8.4 eV.", "Sunlight (AM1.5G) offers 1.2 mA/cm² above the band gap of 3.13 eV, of which a film 500 nm thick on a mirror, with no reflection at its front, absorbs 1.2. With only the radiative loss of a perfect absorber with that gap, a film's efficiency would be 3.1%.", "Spin–orbit coupling, which is left out, narrows the least direct gap by 0.11 eV, and may move the onsets by as much."]}, "run_times": {"this_property": ["HSE06 single point with band energies (15 atoms, 45 k-points, bands at 4 k-points): 48 s on 16 vCPUs (Intel Xeon).", "r²SCAN+rVV10 single point with independent-particle optics (15 atoms, 45 k-points, 149 bands, k·p interpolation between the k-points): 1.8 min on 4 vCPUs (Intel Xeon).", "r²SCAN+rVV10 single point with independent-particle optics (15 atoms, 45 k-points, 1 k-point for the optics, 31 empty bands): 46 s on 4 vCPUs (Intel Xeon).", "Together these used 23 vCPU-minutes."]}}